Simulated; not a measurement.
{"step": "Ti(N(CH3)2)2Cl2* → Ti(N(CH3)2)Cl2* + N(CH3)2*", "covered_by": "Cl*, 12 in the cell, or 8.6 a nm²", "face": "Al₃Ti(110)", "about": "Part of a network of reactions for the thermal atomic layer deposition of Al3Ti on itself. The slab was cut from the crystal at rev-vdW-DF2's lattice (a = 3.833, c = 8.610 Å), and is 8.1 Å thick, with its lowest 57% of atoms held and Al outermost. In rev-vdW-DF2 it had the lowest surface energy of 23 endings of 9 low-index faces that aren't polar, each in its smallest cell, at chemical potentials midway between those of the film's equilibria with its two neighbouring solids. In rev-vdW-DF2's tests of this slab with Cl, CO and an adatom, a finer k-mesh than the energies' moved an energy of adsorption by up to 0.03 eV (1.9%), a wider cell (where the site was the same) by 0.007 eV (0.5%), and more held layers by 0.07 eV (4.5%), where the percentages are of those energies' mean size.", "method": "Plane-wave PAW DFT in our DFT code. rev-vdW-DF2 made the structures and vibrations, from starts that learned potentials proposed, and r²SCAN+rVV10, optB88-vdW and RPBE are single points on those structures. optB88-vdW is close kin to rev-vdW-DF2, so their agreement shows little. RPBE has no dispersion, so it binds large fragments too weakly, to the slab and to each other. A star marks what is adsorbed. Energies are electronic, with no zero-point energy unless they say so. PET-MAD ran with D3 dispersion. The slab is Al66Ti18, with its lowest 48 atoms held, in a cell of 1.40 nm² by 30 Å, with a dipole correction. Its k-mesh is 2×2 shifted for structures and 3×3 shifted for energies, which are extrapolated from a Gaussian smearing of 0.2 eV. Each energy had a search for lower electronic states. rev-vdW-DF2's also tested for a magnet, and the other methods have spin only where it found one. In a bond or a structure the slab's atoms are marked (s) and the layer's (l), and z is from the slab's highest atom under the layer alone. Atoms count as bonded within 1.22 times the sum of their covalent radii plus 0.1 Å, and hollows of different stacking aren't told apart. Wavenumbers are with the slab held still, so by the reduced mass the stretch of a bond to one of its atoms is too low, by up to about half where that atom is much the lighter. The layer is held still too, so the stretch of a heavy atom's bond to one of its light atoms can be several times too low. The layer's copies are spectators, and whatever the equation names is added to them. Every structure has that same count, which stay whole on the slab but are arranged anew, and its energy is taken against the layer alone, as its own search arranged it, which needn't be the lowest way. What is added can squeeze the spectators into the rest of a small cell, which can cost more than on a wide face at this coverage. Only a metal atom that is added, bare or in a complex, may bond to spectators, and not if one of its ligands is their like. Any other bond to one counts as another species, and so as another step. Whether such a layer would form, or last at a process's temperature, isn't tested here. Each reactant and product is at its lowest found, in a cell of its own with the whole layer. But Ti(N(CH3)2)2Cl2* was sought by landing the free molecule, so a lower form may lie behind a barrier. A path may pass through such a form, and the values still count from the given one.", "the_layer_alone_in_rev-vdW-DF2": {"copies_by_their_bonds": {"Cl to 2 Al": 8, "Cl to 2 Al and 1 Ti": 3, "Cl to 1 Al": 1}, "it_rebuilds_the_face": "It moves atoms of the slab by up to about 1.6 Å."}, "search": "The learned potential PET-MAD began 36 scans and 80 guesses with the bonds half made, tried tops in 64 further arrangements of the spectators, and refined the lowest. DFT tried 1 of its lowest paths, and a lower one may exist. Moves between sites, of the spectators too, are taken to be faster than the step.", "known_errors": ["Against 15 barriers of small molecules on Ru, Rh, Ir and NiAl, derived from measurements (three are those of functionals that match molecular beams, one of them RPBE), the mean absolute error was 0.41 eV (46% of the mean size) in rev-vdW-DF2, 0.50 (55%) in r²SCAN+rVV10, 0.35 (39%) in optB88-vdW and 0.16 (18%) in RPBE. On average rev-vdW-DF2 put the 7 from the gas 0.56 eV (77%) too low, the 5 splittings on the surface 0.29 eV (31%) too low and the 3 recombinations 0.28 eV (22%) too high. In rev-vdW-DF2, 29 differences between them of over 0.2 eV (0.87 on average) were 58% off, and 86% had the right sign. So rev-vdW-DF2 missed our pass mark (0.2 eV and 25%, with differences under 50% off and 85% right in sign). RPBE met it. Trends between faces are barely tested. No measured case had a halogen, a precursor or a large ligand, or was on Mo or a silicide.", "In all 26 whole reactions that were checked against tabulated enthalpies (of metal halides, carbonyls and RuO₄), all four methods put the way from the gaseous precursor to the film too far uphill, by a mean 1.6 to 1.9 eV a molecule (47% to 57% of the mean size). Their spread doesn't show this error, and how it's shared among the steps is unknown.", "That check is of clean faces. Among spectators only two values were checked, water's binding among O on Ru and CO's barrier to burning among O on Rh (with 0.44 of a layer, against the measured 0.5), and the mean absolute error was 0.18 eV (20% of the mean size) in rev-vdW-DF2, 0.33 (37%) in r²SCAN+rVV10, 0.18 (21%) in optB88-vdW and 0.27 (30%) in RPBE. These are too few for a pass.", "A lower arrangement may exist. A fragment that is no step's reactant has seldom had such a start.", "Of 161 random states and tops on covered faces, a search twice as long from another seed found one lower by over 0.1 eV for 29 (18%), by 1.12 eV at most, and only a higher one for 25. It found one for 1 of the 2 that had none.", "In 14 random cases with no spin in the narrower cells, VASP's r²SCAN+rVV10 gave the saddles' heights over their two ends within 0.008 eV of this program's on average (1.0% of their mean size), and 0.04 eV at worst."], "outcome": "On the lowest proposed path DFT couldn't converge this step's saddle, so the barrier is only an estimate, which may be too high or too low. The top is no stationary point: DFT relaxed it with its reacting coordinates held where PET-MAD's path was highest, and with springs on any other bond within the adsorbate that was about to part. Its distances from the slab were held too, as a first relaxation slid away from that point or was otherwise unsound. ", "top_above_the_reactants_eV": {"clean": {"rev-vdW-DF2": 0.66, "r²SCAN+rVV10": 0.7, "optB88-vdW": 0.66, "RPBE": 0.53}}, "top_above_the_free_molecule_eV": {"clean": {"rev-vdW-DF2": -1.52, "r²SCAN+rVV10": -1.6, "optB88-vdW": -1.58, "RPBE": 0.36}}, "in_rev-vdW-DF2": {"apart": {"Ti(N(CH3)2)2Cl2*": "it lies clear of the slab"}, "at_the_top": {"bonds_to_the_slab_Å": "none, and the nearest contact is 3.99 Å", "own_bonds_Å": {"Ti1–C2": 2.63, "Ti1–N6": 1.84, "C2–N6": 1.46, "N6–C7": 1.44, "C11–N15": 1.44, "N15–C16": 1.43, "Ti1–Cl20": 2.22, "Ti1–Cl21": 2.23}, "bader_charge_e": 0.19, "bader_charges_e": {"Ti1": 1.72, "C2": 0.29, "N6": -1.1, "C7": 0.36, "C11": 0.33, "N15": -0.78, "C16": 0.33, "Cl20": -0.59, "Cl21": -0.59}, "work_function_eV": {"the_layer_alone": 5.17, "with_it": 4.88}, "moment_of_the_cell_μB": 0.19, "to_the_nearest_spectators_Å": ["H8–Cl(l) 2.73", "H18–Cl(l) 2.96", "H5–Cl(l) 3.16"]}}, "notes": ["Ti(N(CH3)2)2Cl2* is bound differently on the clean face (Ti to 4 Al and 1 Ti; N to 1 Al (×2); Cl to 1 Al (×2)), so the two faces' values are of unlike states.", "The two faces' tops are bound in unlike ways, so their difference includes a change of path.", "In RPBE the reactant lies above the free molecule at this structure, so barriers and rates from that state mean little there."], "doubts": ["Some of these results are doubtful; see the notes after them."], "notes_on_the_results": {"doubts": ["Ti(N(CH3)2)2Cl2*, with the layer, moves an atom of the slab by about 1.59 Å, so it doesn't simply lie on the face as that was cut.", "The top, with the layer, moves an atom of the slab by about 1.58 Å, so it doesn't simply lie on the face as that was cut.", "The top has a moment in r²SCAN+rVV10 that differs from rev-vdW-DF2's by over 2 μB, so that energy may include the slab's own magnetism.", "The top had the program's warning on its electronic state: changed order.", "The layer itself may not last. In rev-vdW-DF2 a structure of it in which one of the slab's atoms left its site lay 0.43 eV lower, and was set aside."]}, "run_times": ["a search for a fragment's layers with the learned potential PET-MAD (108 atoms): 3,457 s on 16 vCPUs (AMD EPYC).", "anneals by molecular dynamics, and relaxations with a learned potential, and not DFT (96 atoms): 129 s on one shared H100.", "relaxations with a learned potential, and not DFT (96 atoms): 2 s on one shared H100.", "rev-vdW-DF2 relaxation of a slab in our DFT code, 4 runs (96 atoms): 87 to 170 s each on 16 vCPUs (AMD EPYC).", "rev-vdW-DF2 single point on a slab in our DFT code, with a search for lower electronic states, 3 runs (96 atoms): 26 to 275 s each on 16 vCPUs (AMD EPYC).", "a search for a fragment's poses with the learned potential PET-MAD (105 atoms): 1,803 s on 16 vCPUs (Intel Xeon).", "a search for a step's saddles with the learned potential PET-MAD, 2 runs (105 to 117 atoms): 1,832 to 2,625 s each on 16 vCPUs (AMD EPYC, Intel Xeon).", "a search for a fragment's poses among spectators with the learned potential PET-MAD (117 atoms): 1,025 s on 16 vCPUs (AMD EPYC).", "rev-vdW-DF2 search for a saddle and its ends in our DFT code, with the learned potential PET-MAD choosing the steps (117 atoms): 2,359 s on 16 vCPUs (Intel Xeon).", "r²SCAN+rVV10 single point on a slab in our DFT code, with a search for lower electronic states (96 atoms): 427 s on 16 vCPUs (Intel Xeon).", "optB88-vdW single point on a slab in our DFT code, with a search for lower electronic states (96 atoms): 40 s on 16 vCPUs (AMD EPYC).", "RPBE single point on a slab in our DFT code, with a search for lower electronic states (96 atoms): 112 s on 16 vCPUs (Intel Xeon).", "rev-vdW-DF2 relaxation of a held top in our DFT code, with the learned potential PET-MAD choosing the steps (117 atoms): 313 s on 16 vCPUs (Intel Xeon).", "rev-vdW-DF2 single point on a slab in our DFT code, with a search for lower electronic states (117 atoms): 475 s on 32 vCPUs (AMD EPYC).", "r²SCAN+rVV10 single point on a slab in our DFT code, with a search for lower electronic states (117 atoms): 1,321 s on 32 vCPUs (AMD EPYC).", "optB88-vdW single point on a slab in our DFT code, with a search for lower electronic states (117 atoms): 713 s on 32 vCPUs (Intel Xeon).", "RPBE single point on a slab in our DFT code, with a search for lower electronic states (117 atoms): 470 s on 32 vCPUs (AMD EPYC).", "rev-vdW-DF2 force constants of an adsorbate by finite differences in our DFT code, 4 runs (117 atoms): 1,544 to 2,592 s each on 16 vCPUs (Intel Xeon)."]}